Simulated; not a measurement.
{"fragment": "RhCl(CO)2", "formula": "RhC2O2Cl", "covered_by": "H*, 20 in the cell, or 12.6 a nm²", "face": "MnP-type RhSi(011)", "about": "Part of a network of reactions for the thermal atomic layer deposition of RhSi on itself. The slab was cut from the crystal at rev-vdW-DF2's lattice (a = 5.570, b = 3.107, c = 6.393 Å), and is 7.0 Å thick, with its lowest 50% of atoms held and Si outermost. In rev-vdW-DF2 it had the lowest surface energy of 38 endings of 9 low-index faces that aren't polar, each in its smallest cell, at chemical potentials midway between those of the film's equilibria with its two neighbouring solids. In rev-vdW-DF2's tests of this slab with Cl, CO and an adatom, a finer k-mesh than the energies' moved an energy of adsorption by up to 0.02 eV (1.2%), and more held layers by 0.05 eV (3.8%), where the percentages are of those energies' mean size. The film is taken to be this form of the crystal, though it may grow in another, or be amorphous.", "method": "Plane-wave PAW DFT in our DFT code. rev-vdW-DF2 made the structures and vibrations, from starts that learned potentials proposed, and r²SCAN+rVV10, optB88-vdW and RPBE are single points on those structures. optB88-vdW is close kin to rev-vdW-DF2, so their agreement shows little. RPBE has no dispersion, so it binds large fragments too weakly, to the slab and to each other. A star marks what is adsorbed. Energies are electronic, with no zero-point energy unless they say so. PET-MAD ran with D3 dispersion. The slab is Rh48Si48, with its lowest 48 atoms held, in a cell of 1.58 nm² by 25 Å, with a dipole correction. Its k-mesh is 2×2 shifted for structures and 2×2 shifted for energies, which are extrapolated from a Gaussian smearing of 0.2 eV. Each energy had a search for lower electronic states. rev-vdW-DF2's also tested for a magnet, and the other methods have spin only where it found one. In a bond or a structure the slab's atoms are marked (s) and the layer's (l), and z is from the slab's highest atom under the layer alone. Atoms count as bonded within 1.22 times the sum of their covalent radii plus 0.1 Å, and hollows of different stacking aren't told apart. Wavenumbers are with the slab held still, so by the reduced mass the stretch of a bond to one of its atoms is too low, by up to about half where that atom is much the lighter. The layer is held still too, so the stretch of a heavy atom's bond to one of its light atoms can be several times too low. The layer's copies are spectators, and whatever the equation names is added to them. Every structure has that same count, which stay whole on the slab but are arranged anew, and its energy is taken against the layer alone, as its own search arranged it, which needn't be the lowest way. What is added can squeeze the spectators into the rest of a small cell, which can cost more than on a wide face at this coverage. Only a metal atom that is added, bare or in a complex, may bond to spectators, and not if one of its ligands is their like. Any other bond to one counts as another species, and so as another step. Whether such a layer would form, or last at a process's temperature, isn't tested here.", "the_layer_alone_in_rev-vdW-DF2": {"copies_by_their_bonds": {"H to 1 Rh": 12, "H to 1 Si": 8}}, "known_errors": ["Against 9 binding energies of H, O and small molecules on Ru, Rh and Ir, derived from measurements, the mean absolute error was 0.33 eV (29% of the mean size) in rev-vdW-DF2, 0.49 (43%) in r²SCAN+rVV10, 0.33 (29%) in optB88-vdW and 0.29 (25%) in RPBE. In rev-vdW-DF2, all of them were too strong. RPBE's error is mostly that of NH₃ and two alkanes, which it binds too weakly or not at all. In rev-vdW-DF2, 7 differences between them of over 0.2 eV (0.61 on average) were 25% off, and 100% had the right sign. So rev-vdW-DF2 missed our pass mark (0.2 eV and 25%, with differences under 50% off and 85% right in sign). Trends between faces are barely tested. No measured case had a halogen, a precursor or a large ligand, or was on Mo or a compound.", "In all 26 whole reactions that were checked against tabulated enthalpies (of metal halides, carbonyls and RuO₄), all four methods put the way from the gaseous precursor to the film too far uphill, by a mean 1.6 to 1.9 eV a molecule (47% to 57% of the mean size). Their spread doesn't show this error, and how it's shared among the steps is unknown.", "That check is of clean faces. Among spectators only two values were checked, water's binding among O on Ru and CO's barrier to burning among O on Rh (with 0.44 of a layer, against the measured 0.5), and the mean absolute error was 0.18 eV (20% of the mean size) in rev-vdW-DF2, 0.33 (37%) in r²SCAN+rVV10, 0.18 (21%) in optB88-vdW and 0.27 (30%) in RPBE. These are too few for a pass.", "A lower arrangement may exist. A fragment that is no step's reactant has seldom had such a start.", "Of 161 random states and tops on covered faces, a search twice as long from another seed found one lower by over 0.1 eV for 29 (18%), by 1.12 eV at most, and only a higher one for 25. It found one for 1 of the 2 that had none.", "In 14 random cases with no spin in the narrower cells, VASP's r²SCAN+rVV10 gave the saddles' heights over their two ends within 0.008 eV of this program's on average (1.0% of their mean size), and 0.04 eV at worst."], "search": "The learned potential PET-MAD relaxed 56 starts, and then 32 changes to the lowest. The starts brought the free molecule down onto the layer or into a hole in it, or took its poses from the clean face, so a lower form may lie behind a barrier. Some were set aside, as it broke up (7 starts); two spectators came within bonding distance (2 starts). Another learned potential relaxed the lowest again. DFT relaxed 5 of the proposed structures.", "reaction": "RhCl(CO)2(g) → RhCl(CO)2*", "its_energy_eV": {"covered": {"rev-vdW-DF2": -2.4, "r²SCAN+rVV10": -2.58, "optB88-vdW": -2.28, "RPBE": -1.07, "range": "1.51 eV, 73% of their mean size (0.30 eV without RPBE)", "signs": "agree"}, "clean": {"rev-vdW-DF2": -3.52, "r²SCAN+rVV10": -3.83, "optB88-vdW": -3.46, "RPBE": -2.0}}, "rise_from_the_clean_face_eV": {"rev-vdW-DF2": 1.12, "r²SCAN+rVV10": 1.25, "optB88-vdW": 1.17, "RPBE": 0.93, "range": "0.32 eV, 29% of their mean size (0.13 eV without RPBE)", "signs": "agree"}, "entrance": "PET-MAD pressed the molecule through the layer onto the slab and lifted it off in several ways, and DFT relaxed only the highest point of the lowest one or two, with the height of its centre held and springs that keep its bonds from stretching far, which can raise it. A point whose layer then moved by over 0.8 Å is passed over, so the easiest way in may be lower. It lay 4.4 Å from the slab, and at -0.20 eV against the free molecule in rev-vdW-DF2. So no clear barrier over the gas was seen, but the potential may hide one further in. The layer moved by up to 0.3 Å in that relaxation, so a point further in may lie higher.", "in_rev-vdW-DF2": {"bonded": "Rh to 2 Rh and 2 Si; Cl to 1 Si; Rh to a spectator's H", "bonded_on_the_clean_face": "Rh to 4 Rh and 2 Si; C to 1 Rh (×2); Cl to 1 Si", "bonds_to_the_slab_Å": {"Rh1–Si(s)": [2.28, 2.88], "Rh1–Rh(s)": [2.85, 2.88], "Cl6–Si(s)": [2.18]}, "own_bonds_Å": {"Rh1–C2": 1.91, "C2–O3": 1.15, "Rh1–C4": 1.91, "C4–O5": 1.15, "Rh1–Cl6": 2.63}, "bader_charge_e": -0.81, "bader_charges_e": {"Rh1": 0.07, "C2": 1.0, "O3": -1.1, "C4": 0.99, "O5": -1.1, "Cl6": -0.67}, "work_function_eV": {"the_layer_alone": 5.13, "with_it": 5.1}, "to_the_nearest_spectators_Å": ["Rh1–H(l) 1.80", "C4–H(l) 2.80", "Cl6–H(l) 2.82"], "structure_Å": "Rh1 0.00 0.00 1.59; C2 -1.46 0.26 2.80; O3 -2.39 0.29 3.47; C4 0.89 -1.52 2.32; O5 1.37 -2.43 2.83; Cl6 1.98 1.65 2.14; Rh(s) -0.55 1.24 -0.95; Rh(s) 1.44 -0.70 -0.77; Si(s) 1.73 1.64 -0.02; Si(s) -0.89 -1.15 -0.16; H(l) -0.79 1.40 0.77; H(l) 0.06 -3.48 0.49; H(l) 3.99 2.78 0.53"}, "doubts": ["Some of these results are doubtful; see the notes after them."], "notes_on_the_results": {"doubts": ["On PET-MAD 7 of 56 starts of RhCl(CO)2* broke up, so it may split where it reaches the slab, as most of those starts put it in a ready hole in the layer. Its state is only the lowest that stayed whole.", "On PET-MAD 30 of 112 starts of RhCl(CO)2* on the clean face broke up, so it may split as it lands. Its state is only the lowest that stayed whole."]}, "run_times": ["a search for a fragment's layers with the learned potential PET-MAD (134 atoms): 4,256 s on 16 vCPUs (AMD EPYC).", "anneals by molecular dynamics, and relaxations with a learned potential, and not DFT (116 atoms): 100 s on one shared H100.", "relaxations with a learned potential, and not DFT, 2 runs (116 to 122 atoms): 1 s each on one shared H100.", "rev-vdW-DF2 relaxation of a slab in our DFT code, 10 runs (116 to 122 atoms): 66 to 881 s each on 16 vCPUs (AMD EPYC, Intel Xeon).", "rev-vdW-DF2 single point on a slab in our DFT code, with a search for lower electronic states, 7 runs (116 to 122 atoms): 32 to 579 s each on 16 vCPUs (AMD EPYC, Intel Xeon).", "a search for a fragment's poses with the learned potential PET-MAD (102 atoms): 1,365 s on 16 vCPUs (AMD EPYC).", "a search for a fragment's poses among spectators with the learned potential PET-MAD (122 atoms): 985 s on 16 vCPUs (Intel Xeon).", "r²SCAN+rVV10 single point on a slab in our DFT code, with a search for lower electronic states, 4 runs (116 to 122 atoms): 126 to 431 s each on 16 vCPUs (AMD EPYC, Intel Xeon).", "optB88-vdW single point on a slab in our DFT code, with a search for lower electronic states, 4 runs (116 to 122 atoms): 66 to 157 s each on 16 vCPUs (Intel Xeon).", "RPBE single point on a slab in our DFT code, with a search for lower electronic states, 4 runs (116 to 122 atoms): 30 to 55 s each on 16 vCPUs (AMD EPYC).", "rev-vdW-DF2 force constants of an adsorbate by finite differences in our DFT code (122 atoms): 2,138 s on 16 vCPUs (Intel Xeon).", "rev-vdW-DF2 relaxation with a molecule's height held in our DFT code, with the learned potential PET-MAD choosing the steps, 2 runs (122 atoms): 212 to 438 s each on 16 vCPUs (AMD EPYC, Intel Xeon)."]}